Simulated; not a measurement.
{"formula": "K3LiU2Te6", "space_group": "C2/m", "property": "band gap", "method": {"name": "HSE06, without phonons or spin–orbit coupling", "program": "dft", "known_error": "We have no test on such magnets, and in our tests on four magnetic dioxides of actinides HSE06 missed the measured gap by 0.3 eV on average."}, "notes": ["The least direct gap is taken within one spin.", "HSE06's band edges were sought on its k-mesh, at points where the ground state's bands lie at or near their edges, and where its own levels pointed to a narrower gap. So a place that symmetry doesn't fix is usually taken from those bands, and is only rough.", "HSE06 with spin–orbit coupling isn't set up here for magnets.", "Spin–orbit coupling, which is left out, splits a partly filled f shell, and may change this gap markedly.", "Coordinates of k are in the reciprocal axes of the conventional cell.", "The remaining notes are on the crystal's structure and ground state.", "A partly filled 5f shell has several states in r²SCAN, and a calculation can end in one that is up to 0.1 eV per atom above the lowest, with another gap and another ranking of the magnetic orders. In our tests, r²SCAN's volumes for metals with moments on uranium ran from 4% too small to 7% too large.", "DFT can miss strong correlation in the 5f bands of uranium, so the real states at the Fermi level may be quite different.", "The ground state's two gaps alone don't show whether spin–orbit coupling has inverted the bands.", "r²SCAN+rVV10 can give a metal moments that are too large, or that the real one lacks, and can choose the wrong order."], "caution": "The crystal's structure or ground state is in some doubt; see the notes after the results.", "values": {"band_gap_eV": 1.91, "gap_type": "between opposite spins", "valence_top_at": "Γ", "conduction_bottom_at": "near k = (0.17, 0.5, −0.17)", "least_direct_gap_eV": 1.93, "least_direct_gap_at": "Γ", "band_gap_with_spin_orbit_eV": null}, "structure": {"cell": {"a": 7.765, "b": 13.45, "c": 8.473, "beta": 107.71}, "sites": [["K", "2a", 0, 0, 0], ["K", "4g", 0, 0.3378, 0], ["Li", "2d", 0, 0.5, 0.5], ["U", "4h", 0, 0.1672, 0.5], ["Te", "4i", 0.2283, 0, 0.7084], ["Te", "8j", 0.2414, 0.3289, 0.7108]], "relaxed_in": "r²SCAN+rVV10", "starting_structure": "a calculated one from the Alexandria database"}, "ground_state": {"method": "r²SCAN+rVV10", "program": "dft", "energy_above_hull_meV_per_atom": 8, "band_gap_eV": 0.0, "band_gap_with_spin_orbit_eV": 0.07, "magnetic_order": "ferromagnetic", "kind_of_order_is_decided_in_this_method": false}, "notes_on_the_results": {"notes": ["The valence top is in the minority spin, and the conduction bottom in the other.", "At their nearest, the two edges' k-points lie 0.28 Å⁻¹ apart.", "The structure was relaxed as a metal's, since r²SCAN+rVV10 leaves it no gap.", "The remaining notes are on the crystal's structure and ground state.", "The ground state's moments on uranium are the spins alone, without the orbital moments that spin–orbit coupling brings. The real moments on uranium, and their order, may be quite different, and in many such metals they vanish.", "The magnetic order is undecided, since the states that were compared may fill their orbitals differently.", "The gap depends on the magnetic order: on the k-points of the final runs in r²SCAN+rVV10, an order with opposed spins at +8.7 meV per U has a gap of about 0.4 eV, where the given order has none."]}, "run_times": {"this_property": ["HSE06 single point with band energies, with its SCF unconverged (12 atoms, 36 k-points, bands at 7 k-points, spin-polarised): 81 s on 32 vCPUs (Intel Xeon).", "HSE06 single point with band energies, 2 runs (12 atoms, 36 k-points, bands at 7 k-points, spin-polarised): 24 to 33 min each on 32 vCPUs.", "PBEsol+U single point, 2 runs (12 atoms, 8 k-points, spin-polarised): 14 to 47 s each on 4 vCPUs (Intel Xeon).", "PBEsol+U search for the lowest filling of the orbitals (12 atoms, 8 k-points, spin-polarised, light settings): 31 s on 4 vCPUs (Intel Xeon).", "Together these used 31 vCPU-hours."]}}